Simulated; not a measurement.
{"formula": "CaPd2Al9", "space_group": "I4_1/amd", "property": "relaxed structure and formation energy", "method": {"name": "r²SCAN", "program": "dft", "known_error": "On alloys and other crystals with few anions or none in our tests, it missed measured formation enthalpies by 0.05 eV per atom and volumes by 1.5% on average. Its competing phases and elements may have used any of our builds. Put on one zero, their energies agreed within 0.13 meV per atom in nine of ten, but about one magnetic run in fifty ended in another state."}, "notes": ["A learned potential took the relaxation's first steps, and DFT finished it. No distortion of lower symmetry was looked for, except any that an order of spins or orbitals brings, so the crystal may be unstable against one.", "The hull is built from a list of measured and predicted phases of these elements, in the same method. Most of those were relaxed by a learned potential and then loosely by DFT, which in a few left the potential's cell as it was.", "In our tests the cohesive energies of 22 transition metals missed by 0.4 eV per atom on average, and a compound carries its elements' errors in proportion.", "The states at the Fermi level are averaged over about 0.1 eV.", "A label such as Al1 counts that element's sites, in the structure's order.", "The formation energy is relative to fcc Ca, fcc Pd (ferromagnetic in r²SCAN, unlike the real metal; the moments lower that metal by about 10 meV per Pd atom) and fcc Al.", "Our list of phases has no other structure of this formula, so none was compared."], "values": {"formation_energy_eV_per_atom": -0.418, "energy_above_hull_meV_per_atom": 50, "cohesive_energy_eV_per_atom": 3.97, "band_gap_eV": 0.0, "states_at_fermi_level_per_eV_per_atom": 0.34, "unenhanced_sommerfeld_coefficient_mJ_per_K2_per_mol_of_atoms": 0.81, "density_g_per_cm3": 4.02, "volume_Å3_per_atom": 17.05, "magnetic_order": "none", "dimensions_of_bonding": 3, "is_polar": false, "nearest_neighbours_Å": {"Pd–Al": 2.61, "Ca–Al": 3.33}, "neighbours": {"Ca": "18 Al (8 at 3.33, 8 at 3.50 and 2 at 3.52 Å) and 4 Pd at 3.77 Å", "Pd": "10 Al (4 at 2.61, 4 at 2.65 and 2 at 2.83 Å) and 2 Ca at 3.77 Å", "Al1": "4 Pd at 2.83 Å, 8 Al at 2.88 Å and 2 Ca at 3.52 Å", "Al2": "2 Pd at 2.61 and 2.65 Å, 8 Al at 2.63 to 2.97 Å and 2 Ca at 3.33 and 3.50 Å"}, "lowest_mixture_of_other_formulas": [{"formula": "Ca2Pd3Al9", "space_group": "Cmcm", "share_of_atoms": 0.583, "formation_energy_eV_per_atom": -0.659, "structure_is_by_analogy": true}, {"formula": "Al", "share_of_atoms": 0.266}, {"formula": "Pd8Al21", "space_group": "I4_1/a", "share_of_atoms": 0.151, "formation_energy_eV_per_atom": -0.556, "structure_is_from": "the Materials Project"}], "energy_above_that_mixture_meV_per_atom": 50}, "structure": {"origin_choice": 2, "cell": {"a": 10.778, "c": 7.044}, "sites": [["Ca", "4a", 0, 0.75, 0.125], ["Pd", "8d", 0, 0, 0.5], ["Al", "4b", 0, 0.25, 0.375], ["Al", "32i", 0.1222, 0.049, 0.182]], "relaxed_in": "r²SCAN", "before_relaxation": {"source": "a calculated one from the Alexandria database", "space_group": "I4_1/amd", "origin_choice": 2, "cell": {"a": 10.712, "c": 7.307}, "sites": [["Ca", "4a", 0, 0.75, 0.125], ["Pd", "8d", 0, 0, 0.5], ["Al", "4b", 0, 0.25, 0.375], ["Al", "32i", 0.1224, 0.0469, 0.1822]]}}, "notes_on_the_results": {"notes": ["No moments survive from a start with parallel spins."]}, "run_times": {"relaxation_and_ground_state": ["The learned potential PET-MAD, first guess at the structure, which DFT may not use (24 atoms): 18 s on 4 vCPUs (AMD EPYC).", "r²SCAN single point, 2 runs (24 atoms): 8 s (96 k-points, light settings) and 17 s (32 k-points, spin-polarised) on 4 vCPUs (AMD EPYC).", "r²SCAN single point, 2 runs (24 atoms): 6 s (96 k-points, spin-polarised, light settings) and 14 s (256 k-points) on 16 vCPUs.", "r²SCAN relaxation, 2 runs (24 atoms): 7 s (96 k-points, 6 steps) and 14 s (256 k-points, 5 steps) on 16 vCPUs (AMD EPYC).", "r²SCAN single point with band energies (24 atoms, 108 k-points, bands at 72 k-points): 9 s on 16 vCPUs (AMD EPYC).", "Together these used 16 vCPU-minutes."]}}